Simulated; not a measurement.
{"formula": "Tl2SrPuCl8", "space_group": "P2/m", "property": "refractive index and optical absorption", "method": {"name": "r²SCAN+rVV10 by independent particles, moved to HSE06's gap, without excitons, local fields, phonons or spin–orbit coupling", "program": "dft", "known_error": "We have no test on magnets, and in our tests on 54 other crystals with direct gaps over 1.2 eV, it missed the refractive index measured below the gap by 3% on average."}, "notes": ["Spin–orbit coupling, which is left out, splits a partly filled f shell, and may change the gap and this spectrum markedly.", "The onsets share the error of HSE06's gap. We have no test on such magnets, and in our tests on four magnetic dioxides of actinides HSE06 missed the measured gap by 0.3 eV on average.", "The remaining notes are on the crystal's structure and ground state.", "A partly filled 5f shell has several states in r²SCAN, and a calculation can end in one that is up to 0.1 eV per atom above the lowest, with another gap and another ranking of the magnetic orders.", "r²SCAN puts the filled 5f levels of plutonium too high and the empty ones too low, so the real gap may be much wider than r²SCAN's, as it was by 1.5 to 2 eV in our tests of three dioxides.", "r²SCAN+rVV10 can choose the wrong magnetic order, or give one to a crystal that really has none."], "caution": "Some of these results are doubtful; see the notes after them.", "structure": {"cell": {"a": 7.434, "b": 9.711, "c": 4.773, "beta": 90.75}, "sites": [["Tl", "2i", 0, 0.2451, 0], ["Sr", "1g", 0.5, 0, 0.5], ["Pu", "1h", 0.5, 0.5, 0.5], ["Cl", "2m", 0.2628, 0, -0.0021], ["Cl", "2n", 0.2948, 0.5, -0.0038], ["Cl", "4o", 0.285, 0.2751, 0.5036]], "relaxed_in": "r²SCAN+rVV10", "starting_structure": "a calculated one from the Alexandria database"}, "values": {"refractive_index_at_long_wavelengths": 2.18, "electronic_permittivity": 4.74, "refractive_index_at_589_nm": 2.0, "refractive_index_at_589_nm_by_polarisation": {"at 22° from a": 1.97, "at 23° from c": 2.0, "along b": 2.04}, "birefringence_at_long_wavelengths": 0.155, "birefringence_at_589_nm": 0.071, "abbe_number": null, "onset_of_direct_absorption_at_1_per_μm_eV": 1.01, "onset_above_band_gap_eV": 0.09, "onset_of_direct_absorption_at_10_per_μm_eV": 4.85, "direct_absorption_at_589_nm_per_μm": 3.8, "efficiency_of_an_ideal_solar_cell_0.5_μm_thick_by_direct_absorption_percent": 27.5}, "ground_state": {"method": "r²SCAN+rVV10", "program": "dft", "energy_above_hull_meV_per_atom": 57, "magnetic_order": "antiferromagnetic", "kind_of_order_is_decided_in_this_method": false}, "notes_on_the_results": {"notes": ["Every transition is moved up by 0.66 eV, which makes the least direct gap 1.00 eV, as in HSE06. The band gap in HSE06 is 0.92 eV, and without phonons nothing is absorbed between the two.", "The transition across r²SCAN+rVV10's least direct gap is weak: its Kane energy 2|p|²/m is 0.03 eV, as a mean over polarisations. No transition at that point up to 3.0 eV higher has a mean Kane energy of 1 eV.", "The polarisations' onsets lie close together: their spread, from where one reaches 1 per μm to where all do, is 0.04 eV.", "Up to 8 eV, the mean ε₂, smoothed by 0.1 eV, has peaks of 2.4 at 1.3 eV, 1.1 at 2.8 eV, 1.9 at 5.1 eV and 4.9 at 7.1 eV.", "Light of 589 nm lies above the direct gap, so the index there is the real part of a complex one, which we haven't tested and which can change fast with the wavelength. The mean index rises by 0.1464 from 656 to 486 nm, for an Abbe number of 6.9, which doesn't count, since the crystal absorbs at or near those wavelengths.", "Sunlight (AM1.5G) offers 52.0 mA/cm² above the band gap of 0.92 eV, of which a film 500 nm thick on a mirror, with no reflection at its front, absorbs 47.3 by direct transitions. With only the radiative loss of a perfect absorber with that gap, a film's efficiency would be 27.5%. That is as uncertain as the absorption near the edge.", "The shift exceeds the gap that it corrects, so the strength of the absorption near the edge is uncertain. Where that absorption is strong, the index is uncertain too, even at long wavelengths. In a magnet one shift for all transitions is crude, and those within an ion's own shell, which colour many such crystals, are missing. With Tl and Pu, spin–orbit coupling could lower the edge by anything from almost nothing to about 1.2 eV, and no value from this spectrum is corrected for that. If p, d or f levels of Tl and Pu form a band edge, spin–orbit coupling mixes them, which can brighten a weak or forbidden transition, though not one that parity forbids. r²SCAN+rVV10 misplaces the f levels of Pu, so the transitions from or to them are unreliable.", "The remaining notes are on the crystal's structure and ground state.", "The crystal's relaxation moved far from the starting structure.", "The ground state's moments on plutonium are the spins alone, without the orbital moments that spin–orbit coupling brings. The real moments on plutonium, and their order, may be quite different, or they may vanish.", "The magnetic order is undecided, since the lowest states are too close to rank with confidence.", "The gap depends on the order: in r²SCAN+rVV10 and on the same k-points, another state, with a net moment of 4.0 μB per formula unit, has a gap that is 0.09 eV narrower."]}, "run_times": {"this_property": ["HSE06 single point with band energies, 3 runs (24 atoms, 20 k-points, spin-polarised): from 7.8 min to 30 min (both of those: bands at 4 k-points) on 32 vCPUs (Intel Xeon), summing to 54 min.", "PBEsol+U single point, 2 runs (24 atoms, 4 k-points, spin-polarised): 21 to 71 s each on 4 vCPUs (Intel Xeon).", "PBEsol+U search for the lowest filling of the orbitals (24 atoms, 4 k-points, spin-polarised, light settings): 1.8 min on 4 vCPUs (Intel Xeon).", "r²SCAN+rVV10 single point with independent-particle optics, 2 runs (24 atoms, 72 k-points, spin-polarised): 4.1 min (1 k-point for the optics, 65 empty bands) and 63 min (156 empty bands, k·p interpolation between the k-points) on 16 vCPUs (Intel Xeon).", "Together these used 47 vCPU-hours."]}}